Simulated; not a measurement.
{"formula": "C3H6ClNO", "space_group": "P2_1/c", "property": "refractive index and optical absorption", "method": {"name": "r²SCAN+rVV10 by independent particles, moved to HSE06's gap, without excitons, local fields, phonons or spin–orbit coupling", "program": "dft", "known_error": "In our tests on three crystals of molecules or rare-gas atoms the refractive index was 6 to 9% too high, partly because their relaxed cells are denser than the measured ones."}, "notes": ["The onsets rest on HSE06's gap, which is too narrow in such crystals, and leave out excitons, which lower a real edge and so take back much of that error, or reverse it. In our two tests, that gap lay 0.3 and 0.4 eV above the measured edge of absorption.", "Coordinates of k are in the reciprocal axes of the conventional cell.", "The remaining notes are on the crystal's structure and ground state.", "In a crystal of molecules, the gap in r²SCAN+rVV10 was typically 35 to 45% narrower than by G₀W₀ in our tests."], "caution": "The crystal's structure or ground state is in some doubt; see the notes after the results.", "structure": {"cell": {"a": 6.554, "b": 8.093, "c": 9.057, "beta": 102.72}, "sites": [["C", "4e", 0.0297, 0.1316, 0.3016], ["C", "4e", 0.2402, 0.1156, 0.4091], ["C", "4e", 0.3495, 0.2196, 0.9409], ["H", "4e", 0.0491, 0.5134, 0.2232], ["H", "4e", 0.0406, 0.1916, 0.1962], ["H", "4e", 0.2266, 0.0548, 0.5141], ["H", "4e", 0.337, 0.0356, 0.3542], ["H", "4e", 0.4141, 0.2632, 0.1686], ["H", "4e", 0.4875, 0.5763, 0.3874], ["O", "4e", 0.3595, 0.1238, 0.8344], ["N", "4e", 0.4336, 0.1852, 0.0843], ["Cl", "4e", 0.1437, 0.7404, 0.6162]], "relaxed_in": "r²SCAN+rVV10", "starting_structure": "a measured one from the Crystallography Open Database"}, "values": {"refractive_index_at_long_wavelengths": 1.61, "electronic_permittivity": 2.58, "refractive_index_at_589_nm": 1.62, "refractive_index_at_589_nm_by_polarisation": {"nearly perpendicular to the bc plane": 1.58, "along b": 1.6, "at 3° from c": 1.68}, "birefringence_at_long_wavelengths": 0.087, "birefringence_at_589_nm": 0.093, "abbe_number": 57, "onset_of_direct_absorption_at_1_per_μm_eV": 6.72, "onset_above_band_gap_eV": 0.23, "onset_of_direct_absorption_at_10_per_μm_eV": 6.99, "direct_absorption_at_589_nm_per_μm": 0, "efficiency_of_an_ideal_solar_cell_0.5_μm_thick_by_direct_absorption_percent": 0.0}, "ground_state": {"method": "r²SCAN+rVV10", "program": "dft", "energy_above_hull_meV_per_atom": 199, "magnetic_order": "none"}, "notes_on_the_results": {"notes": ["Every transition is moved up by 1.28 eV, which makes the least direct gap 6.54 eV, as in HSE06. The band gap in HSE06 is 6.49 eV, and without phonons nothing is absorbed between the two.", "The transition across r²SCAN+rVV10's least direct gap, at the zone-boundary point k = (0.5, 0, 0), is forbidden or nearly so: its Kane energy 2|p|²/m is under 0.01 eV. The first transition at that point whose mean Kane energy is 1 eV or more lies 0.97 eV higher.", "Some polarisation reaches 1 per μm at 6.66 eV, and at 7.12 eV all of them do, a spread of 0.46 eV. The first polarisation lies perpendicular to the ab plane and the last at 3° from a, 86° apart.", "Up to 14 eV, the mean ε₂, smoothed by 0.1 eV, has peaks of 2.4 at 7.5 eV, 4.0 at 10.3 eV, 2.7 at 11.0 eV and 3.2 at 11.8 eV.", "The remaining notes are on the crystal's structure and ground state.", "Its volume ends 7% smaller than in the measured structure from which it began. The calculation leaves out thermal and zero-point expansion.", "Learned potentials relaxed some other structures of this formula and put them higher, and DFT didn't calculate them, so one may still be lower."]}, "run_times": {"this_property": ["HSE06 single point with band energies (48 atoms, 12 k-points, bands at 8 k-points): 23 s on 16 vCPUs (AMD EPYC).", "r²SCAN+rVV10 single point with independent-particle optics (48 atoms, 36 k-points, 187 bands, k·p interpolation between the k-points): 29 s on 16 vCPUs (AMD EPYC).", "r²SCAN+rVV10 single point with independent-particle optics (48 atoms, 36 k-points, 1 k-point for the optics, 78 empty bands): 19 s on 16 vCPUs (AMD EPYC).", "Together these used 19 vCPU-minutes."]}}